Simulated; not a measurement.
{"formula": "Ti8Bi2Te", "space_group": "C2/m", "property": "relaxed structure and formation energy", "method": {"name": "r²SCAN", "program": "dft", "known_error": "On compounds other than oxides and halides in our tests, it missed measured formation enthalpies by 0.06 eV per atom and volumes by 1.6% on average. Its competing phases and elements may have used any of our builds. Put on one zero, their energies agreed within 0.13 meV per atom in nine of ten, but about one magnetic run in fifty ended in another state."}, "notes": ["A learned potential took the relaxation's first steps, and DFT finished it. No distortion of lower symmetry was looked for, except any that an order of spins or orbitals brings, so the crystal may be unstable against one.", "The values with spin–orbit coupling rest on a further run, with no atom moved and the spins started along c. All the others leave it out. In our tests on four compounds of Pb, formation energies lay 0.12 eV per atom below measured enthalpies on average without the coupling, and 0.03 below with it.", "The hull is built from a list of measured and predicted phases of these elements, in the same method. Most of those were relaxed by a learned potential and then loosely by DFT, which in a few left the potential's cell as it was.", "In our tests the cohesive energies of 22 transition metals missed by 0.4 eV per atom on average, and a compound carries its elements' errors in proportion.", "Without spin–orbit coupling, which lowers free atoms of Tl, Pb, Bi and Po, the cohesive energy is too high.", "The states at the Fermi level are averaged over about 0.1 eV.", "A label such as Ti1 counts that element's sites, in the structure's order.", "Our list of phases has no other structure of this formula, so none was compared.", "r²SCAN can give a metal moments that are too large, or that the real one lacks, and can choose the wrong order."], "caution": "Some of these results are doubtful; see the notes after them.", "values": {"formation_energy_eV_per_atom": -0.219, "energy_above_hull_meV_per_atom": 79, "cohesive_energy_eV_per_atom": 4.25, "band_gap_eV": 0.0, "states_at_fermi_level_per_eV_per_atom": 0.62, "unenhanced_sommerfeld_coefficient_mJ_per_K2_per_mol_of_atoms": 1.46, "density_g_per_cm3": 7.46, "volume_Å3_per_atom": 18.8, "magnetic_order": "ferrimagnetic", "kind_of_order_is_decided_in_this_method": true, "net_moment_μB_per_formula_unit": 1.82, "formation_energy_with_spin_orbit_eV_per_atom": -0.194, "band_gap_with_spin_orbit_eV": 0.0, "states_at_fermi_level_with_spin_orbit_per_eV_per_atom": 0.63, "dimensions_of_bonding": 3, "is_polar": false, "nearest_neighbours_Å": {"Ti–Ti": 2.72, "Ti–Te": 2.78, "Ti–Bi": 2.87}, "neighbours": {"Ti1": "8 Ti at 2.72 to 3.50 Å, 2 Bi at 2.93 Å and 2 Te at 2.96 and 3.03 Å", "Ti2": "8 Ti at 2.72 to 3.30 Å, 1 Te at 2.78 Å and 3 Bi (1 at 2.91 and 2 at 2.94 Å)", "Ti3": "4 Bi (1 at 2.87, 1 at 3.11 and 2 at 3.18 Å) and 8 Ti at 2.88 to 3.19 Å", "Ti4": "9 Ti at 2.86 to 3.50 Å, 2 Te at 2.86 Å and 3 Bi (1 at 3.08, 1 at 3.14 and 1 at 3.15 Å)", "Bi": "12 Ti at 2.87 to 3.18 Å", "Te": "10 Ti at 2.78 to 3.03 Å"}, "lowest_mixture_of_other_formulas": [{"formula": "Ti3Bi", "space_group": "C2/m", "share_of_atoms": 0.727, "formation_energy_eV_per_atom": -0.189, "structure_is_from": "our own calculations"}, {"formula": "Ti5Te4", "space_group": "I4/m", "share_of_atoms": 0.204, "formation_energy_eV_per_atom": -0.788, "structure_is_from": "the Materials Project"}, {"formula": "Ti", "share_of_atoms": 0.068}], "energy_above_that_mixture_meV_per_atom": 79}, "structure": {"cell": {"a": 16.151, "b": 4.854, "c": 5.292, "beta": 94.7}, "sites": [["Ti", "4i", 0.0875, 0, 0.5297], ["Ti", "4i", 0.1715, 0, 0.1051], ["Ti", "4i", 0.2645, 0, 0.6596], ["Ti", "4i", 0.453, 0, 0.739], ["Bi", "4i", 0.3514, 0, 0.2068], ["Te", "2a", 0, 0, 0]], "relaxed_in": "r²SCAN", "before_relaxation": {"source": "a calculated one from the Alexandria database", "space_group": "C2/m", "cell": {"a": 16.106, "b": 4.892, "c": 5.249, "beta": 94.56}, "sites": [["Ti", "4i", 0.0879, 0, 0.529], ["Ti", "4i", 0.1716, 0, 0.1081], ["Ti", "4i", 0.2654, 0, 0.6632], ["Ti", "4i", 0.4529, 0, 0.7373], ["Bi", "4i", 0.3517, 0, 0.2073], ["Te", "2a", 0, 0, 0]]}}, "notes_on_the_results": {"notes": ["The formation energy is relative to ω-Ti (lower in r²SCAN than its usual form), rhombohedral Bi and trigonal Te.", "In its magnetic order, a distortion shifts atoms by up to 0.03 Å, which is averaged out in the structure that is given."]}, "run_times": {"relaxation_and_ground_state": ["The learned potential PET-MAD, first guess at the structure, which DFT may not use (11 atoms): 12 s on 4 vCPUs (Intel Xeon).", "r²SCAN single point, 2 runs (11 atoms): 17 s (48 k-points, spin-polarised) and 19 s (240 k-points, light settings) on 4 vCPUs (AMD EPYC).", "r²SCAN single point, 44 runs (spin-polarised): from 11 s (11 atoms, 240 k-points, light settings) to 2.1 min (22 atoms, 120 k-points, light settings) on 16 vCPUs (AMD EPYC), summing to 30 min.", "r²SCAN relaxation, 4 runs (spin-polarised): from 33 s (11 atoms, 192 k-points, 6 steps) to 46 s (11 atoms, 192 k-points, 5 steps) on 16 vCPUs (AMD EPYC), summing to 2.6 min.", "r²SCAN single point, 7 runs (spin-polarised, light settings): from 39 s (11 atoms, 240 k-points) to 6.4 min (22 atoms, 128 k-points) on 16 vCPUs (AMD EPYC), summing to 23 min.", "r²SCAN single point (11 atoms, 48 k-points, spin-polarised): 5.6 min on 4 vCPUs (AMD EPYC).", "r²SCAN single point with band energies (11 atoms, 480 k-points, bands at 282 k-points, spin-polarised): 89 s on 16 vCPUs (AMD EPYC).", "r²SCAN single point with density of states (11 atoms, 100 k-points, 800-point k-mesh for the density of states, spin-polarised): 38 s on 16 vCPUs (AMD EPYC).", "r²SCAN+SOC single point with density of states (11 atoms, 100 k-points, 800-point k-mesh for the density of states): 2.2 min on 16 vCPUs (AMD EPYC).", "Together these used 16 vCPU-hours."]}}